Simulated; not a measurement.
{"formula": "BaSm2ZnO5", "space_group": "Pnma", "property": "the electronic and static permittivities, Born charges and optical vibrations at Γ", "method": {"name": "the dielectric response, starting from the crystal as relaxed in HSE06+D3", "program": "our DFT code", "run_in": "HSE06+D3", "by_quantity": ["birefringence: HSE06+D3, of the electrons alone, at long wavelengths; in size", "refractive index: HSE06+D3, of the electrons alone, at long wavelengths"], "in_general": "Perturbation theory gives the electronic permittivity and, except in most magnets, the Born charges. Where it can't take the ground state's functional, another stands in. Harmonic vibrations give the ions' part. Against measurements, r²SCAN's electronic permittivity was typically 5% off (HSE06's 2%), at worst 31% high or 66% low, and the top frequency 3%. Across 120 crystals, r²SCAN's static permittivity was typically 4% off below 20, and 21% above. Our DFT code gives the electrons' response and force constants. A repeat uses VASP. Our own scripts take slopes where runs give only forces or Berry phases, impose symmetry and sum rules, find the modes, and apply Gonze and Lee's formulas.", "caveats": ["Our DFT code calculated the response to a field and the vibrations at Γ by perturbation theory in HSE06+D3, for the relaxed crystal. The force constants come from a coarser k-mesh than usual, and are corrected by the change that r²SCAN shows between the two. The field's k-mesh was a little too coarse. So the response is corrected by two thirds of the change that r²SCAN shows from that mesh to a converged one, since HSE06's electronic permittivity changed by about that share in our tests.", "Our PAW files hold the 4f electrons of Sm in the core, as those of a trivalent ion, so its 4f moments and levels are left out unless a method treats that shell by name."]}, "values": {"electronic_permittivity": 4.1, "static_permittivity": 20.1, "refractive_index": 2.024, "birefringence": 0.024, "lowest_optical_vibration_at_Γ_in_cm⁻¹": 53, "highest_vibration_at_Γ_without_the_longitudinal_shift_in_cm⁻¹": 617, "highest_vibration_at_Γ_with_the_longitudinal_shift_in_cm⁻¹": 619}, "structure": {"cell": {"a": 12.424, "b": 5.746, "c": 7.128}, "sites": [["Ba", "4c", 0.0984, 0.25, 0.0766], ["Sm", "4c", 0.2073, 0.25, 0.6198], ["Sm", "4c", 0.4252, 0.25, 0.8992], ["Zn", "4c", 0.3495, 0.25, 0.3094], ["O", "4c", 0.4019, 0.25, 0.5688], ["O", "8d", 0.0648, 0.5062, 0.6701], ["O", "8d", 0.2247, 0.0047, 0.3541]], "relaxed_in": "HSE06+D3", "starting_structure": "a measured one from the Crystallography Open Database"}, "notes_on_the_results": {"notes": ["Our DFT code calculated the response to a field and the vibrations at Γ by perturbation theory in HSE06+D3, for the relaxed crystal. The force constants come from a coarser k-mesh than usual, and are corrected by the change that r²SCAN shows between the two. The field's k-mesh was a little too coarse. So the response is corrected by two thirds of the change that r²SCAN shows from that mesh to a converged one, since HSE06's electronic permittivity changed by about that share in our tests. Uncorrected, its mean is 4.06.", "Electronic permittivity ε∞, with the ions held: 4.15 along a, 4.09 along b and 4.05 along c, with a mean of 4.10. Well below the gap and above the vibrations, the mean gives a refractive index of 2.024, and the birefringence is 0.024.", "Born charges in e, as means over directions, with their range over an element's sites: Ba +2.78, Sm +3.80 to +3.88, Zn +2.12, O −2.56 to −2.48.", "Static permittivity, with the ions free and the cell held: 18.4 along a, 23.9 along b and 18.1 along c, with a mean of 20.1. Of the 16.0 that the ions add to the mean, 2.13 comes from the vibration at 72 cm⁻¹ (kinetic energy 71% O and 22% Ba), 1.97 from that at 311 cm⁻¹ (81% O) and 1.71 from that at 214 cm⁻¹ (89% O). The lowest vibration that adds 0.1 or more is at 70 cm⁻¹ (77% Ba and 19% Sm), and adds 0.32. The polar vibrations' mean frequency, weighted by what each adds and taken over inverse squares, is 125 cm⁻¹.", "Optical vibrations at Γ, without the longitudinal shift, run from 53 to 617 cm⁻¹, and number 105. The lowest one's kinetic energy is 38% Sm, 34% Ba and 24% O, and the highest one's 99% O. With the field that a long polar wave brings, the highest frequency in any direction is 619 cm⁻¹."]}, "run_times": {"this_calculation": ["Our DFT code, HSE06+D3 DFPT Γ-point phonons with their ground state (36 atoms, 8 k-points): 41 min on 32 vCPUs (AMD EPYC).", "Our DFT code, r²SCAN DFPT Γ-point phonons with their ground state, 2 runs (36 atoms): 7.7 min (8 k-points) and 11 min (16 k-points) on 16 vCPUs (AMD EPYC).", "Our DFT code, HSE06 single point (36 atoms, 6 k-points): 2.4 min on 16 vCPUs (AMD EPYC).", "Our DFT code, HSE06 DFPT permittivity and Born charges with their ground state (36 atoms, 6 k-points): 17 min on 16 vCPUs (Intel Xeon).", "Our DFT code, r²SCAN DFPT permittivity and Born charges with their ground state, 2 runs (36 atoms): 80 s (6 k-points) and 4.9 min (16 k-points, 72-point k-mesh for the field's response in a reduced basis) on 16 vCPUs (AMD EPYC).", "Together these used 34 vCPU-hours."]}}